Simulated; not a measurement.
{"formula": "Ba2Ge", "space_group": "Pnma", "property": "point defect", "of": {"defect": "interstitial Ba"}, "method": {"name": "HSE06 supercell at one k-point, with the atoms held where r²SCAN left them after a search in PBEsol, and corrected for its size", "program": "VASP 6.6.1, with our DFT code for the band gap and the permittivities, and pydefect 0.10.1 for the correction", "known_error": "This sort of defect wasn't checked systematically, but donors' levels deeper than 0.1 eV were 0.3 eV from measured ones on average, and anion vacancies' 0.5 eV."}, "notes": ["Charges from +2 to 0 were calculated, in a supercell of 48 atoms whose images lie 13.2 Å apart. There, at one mean-value k-point, away from Γ, VASP relaxed nine defect structures with PBEsol, and then, with r²SCAN, the best at each charge that the defect held. A relaxation stops, often at its first step in the second functional, once it is predicted to gain under 4 meV more in the first or 8 meV in the second, and that gain is counted. One that runs out of steps may have up to 50 meV left. The size correction (after Kumagai and Oba) uses a static permittivity of 25 to 38 by axis, from our DFT code's perturbation theory with r²SCAN. That functional gives this crystal a direct gap of only 0.19 eV, so the permittivity is a rough one, from a coarse k-mesh that avoids the points of high symmetry.", "Only its likeliest places were calculated, so a lower one may have been missed. Only the nearest neighbours are listed, so longer bonds may be left out.", "A shallow level's depth isn't the hybrid's own, since the model takes its mass and permittivity from the study in r²SCAN."], "caution": "Some of these results are doubtful; see the notes after them.", "structure": {"cell": {"a": 8.485, "b": 5.443, "c": 10.143}, "sites": [["Ba", "4c", 0.0173, 0.25, 0.1716], ["Ba", "4c", 0.1466, 0.25, 0.5846], ["Ge", "4c", 0.2491, 0.25, 0.9017]], "relaxed_in": "r²SCAN", "starting_structure": "a measured one from the Crystallography Open Database"}, "values": {"host_band_gap_eV": 0.31, "stable_charges": [2, 1, 0], "further_charges_may_be_stable": true, "transition_levels": [{"charges": "+2/+1", "above_valence_band_eV": 0.3, "below_conduction_band_eV": 0.01, "kind": "shallow donor"}, {"charges": "+1/0", "above_valence_band_eV": 0.31, "below_conduction_band_eV": 0.0, "kind": "shallow donor"}]}, "ground_state": {"method": "r²SCAN", "program": "our DFT code", "energy_above_hull_meV_per_atom": 0, "magnetic_order": "none"}, "notes_on_the_results": {"notes": ["VASP then ran HSE06 on two of the defect's structures and on the perfect cell, with the atoms held. Those are the states that were stable in r²SCAN or might become so, and the hybrid hasn't tested any other charge. The valence-band top is the perfect cell's highest level, moved by r²SCAN's step from its k-point to the true top, and the gap of 0.3 eV is HSE06's by our DFT code.", "As the Fermi level rises through the gap, the defect's charge goes from +2 to +1, then 0. (+2/+1) is shallow: no deeper state of its electron was found, and a hydrogen-like model with a calculated band mass of 0.28 free-electron masses binds it by roughly 0.015 eV. (+1/0) is shallow: no deeper state of its electron was found, and a hydrogen-like model with a calculated band mass of 0.28 free-electron masses binds it by under 0.01 eV. No negative state was found to be stable in the gap.", "Counting from the valence-band top, the study from r²SCAN's energies, in the same gap, has (+2/+1) shallow, about 0.015 eV from the conduction-band bottom by a hydrogen-like model; (+1/0) shallow, under 0.01 eV from the conduction-band bottom by a hydrogen-like model.", "At a charge of +2, it has 4 Ba at 3.17 to 3.47 Å and 4 Ge at 3.17 to 3.42 Å, and 2 Ba atoms have moved 0.7 to 0.9 Å away from it.", "In HSE06 some of the charge is in a band at a charge of +1, so that state is left out.", "No run was made at a negative charge, since the search stops where PBEsol shows no level of the defect's own for more electrons, so such a state isn't ruled out.", "These further numbers aren't settled. A state at a charge of +1 isn't counted, since some of the charge is in a band. If it is counted, then by HSE06's own states, at +2 and +1, (+2/+1) lies 0.21 eV inside the conduction band. The energy of so spread an electron depends on the cell. At its one k-point, the perfect crystal's lowest empty level lies 0.45 eV above the conduction-band bottom, and the electron gains up to 0.07 eV by exchange with itself.", "The remaining notes are on the crystal's structure and ground state.", "In r²SCAN, a gap as narrow as this crystal's is often half the real one, or less."]}, "run_times": {"this_property": ["Our DFT code, r²SCAN single point, 2 runs (12 atoms): 12 s (24 k-points) and 19 s (90 k-points) on 4 vCPUs (AMD EPYC).", "Our DFT code, HSE06 single point with band energies, 2 runs (12 atoms, 32 k-points): 1.9 min (bands at 2 k-points) and 2.0 min (bands at 4 k-points) on 32 vCPUs (AMD EPYC).", "Our DFT code, r²SCAN single point with band energies (12 atoms, 54 k-points, bands at 4 k-points): 17 s on 4 vCPUs (AMD EPYC).", "Our DFT code, r²SCAN DFPT permittivity and Born charges with their ground state (12 atoms, 24 k-points): 3.1 min on 16 vCPUs (AMD EPYC).", "Our DFT code, r²SCAN DFPT Γ-point phonons with their ground state (12 atoms, 24 k-points): 9.8 min on 16 vCPUs (AMD EPYC).", "pydefect, finite-size charge corrections, 9 runs: 2 to 3 s each on 4 vCPUs (AMD EPYC), summing to 20 s.", "Its runs, timed or not, include those on the perfect crystal, and the semilocal search for the defect's structures."]}}